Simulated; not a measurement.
{"formula": "CsLi2I3", "space_group": "Cmcm", "property": "relaxed structure and formation energy", "method": {"name": "r²SCAN+rVV10", "program": "our DFT code"}, "notes": ["A learned potential took the relaxation's first steps, and DFT finished it. No distortion of lower symmetry was looked for, except any that an order of spins or orbitals brings, so the crystal may be unstable against one.", "The values with spin–orbit coupling rest on a further run, with no atom moved. All the others leave it out. In our tests on six compounds, our DFT code and VASP differed by 0.01 eV per atom on average in the coupling's effect on the formation energy.", "The hull is built from a list of measured and predicted phases of these elements, in the same method. Most of those were relaxed by a learned potential and then loosely by DFT, which in a few left the potential's cell as it was.", "A label such as I1 counts that element's sites, in the structure's order.", "The formation energy is relative to bcc Cs, bcc Li and solid I₂.", "The gap of a halide in r²SCAN+rVV10 is typically 25 to 35% too narrow, by our tests.", "With spin–orbit coupling a gap in r²SCAN+rVV10 is usually too narrow, so it needn't be nearer the real one than the gap without."], "values": {"formation_energy_eV_per_atom": -1.507, "energy_above_hull_meV_per_atom": 4, "cohesive_energy_eV_per_atom": 2.9, "band_gap_eV": 4.57, "gap_is_direct": true, "least_direct_gap_eV": 4.57, "density_g_per_cm3": 3.89, "volume_Å3_per_atom": 37.58, "magnetic_order": "none", "formation_energy_with_spin_orbit_eV_per_atom": -1.492, "band_gap_with_spin_orbit_eV": 4.29, "least_direct_gap_with_spin_orbit_eV": 4.29, "dimensions_of_bonding": 3, "is_polar": false, "nearest_neighbours_Å": {"Li–I": 2.68, "Cs–I": 3.98}, "neighbours": {"Cs": "10 I at 3.98 to 4.48 Å", "Li": "4 I (2 at 2.68 and 2 at 2.77 Å) [LiI₄ tetrahedron, angles 104 to 115°]", "I1": "4 Li at 2.77 Å and 2 Cs at 4.23 Å", "I2": "2 Li at 2.68 Å (74° apart) and 4 Cs (2 at 3.98, 1 at 4.10 and 1 at 4.48 Å)"}, "shortest_distances_of_other_pairs_Å": {"Li–Li": 3.21}, "lowest_mixture_of_other_formulas": [{"formula": "Cs3Li2I5", "space_group": "C2/m", "share_of_atoms": 0.556, "formation_energy_eV_per_atom": -1.628, "structure_is_from": "the Materials Project"}, {"formula": "LiI", "space_group": "Fm-3m", "share_of_atoms": 0.444, "formation_energy_eV_per_atom": -1.365, "structure_is_from": "the Materials Project"}], "energy_above_that_mixture_meV_per_atom": 4}, "structure": {"cell": {"a": 10.74, "b": 13.062, "c": 6.429}, "sites": [["Cs", "4c", 0, 0.1761, 0.25], ["Li", "8e", 0.3419, 0, 0], ["I", "4c", 0, 0.6137, 0.25], ["I", "8g", 0.208, 0.8788, 0.25]], "relaxed_in": "r²SCAN+rVV10", "before_relaxation": {"source": "a calculated one from the Alexandria database", "space_group": "Cmcm", "cell": {"a": 10.952, "b": 13.857, "c": 6.534}, "sites": [["Cs", "4c", 0, 0.1863, 0.25], ["Li", "8e", 0.3415, 0, 0], ["I", "4c", 0, 0.6074, 0.25], ["I", "8g", 0.2116, 0.8823, 0.25]]}}, "notes_on_the_results": {"notes": ["Through its 4 I, Li shares edges with 3 Li, and corners with 2 Li (Li–I–Li 115°). That count leaves out Cs.", "Another structure of this formula, one from the Materials Project in space group P-4m2, lies 1 meV per atom above the crystal, which counts as a tie, and its volume is about 2% smaller.", "The relaxed crystal is itself among the listed phases, one from Alexandria.", "No moments survive from a start with parallel spins.", "The band gap is direct, at Γ."], "on_the_method": {"known_error": "On compounds with a large volume per atom in our tests, it missed measured formation enthalpies by 0.06 eV per atom and volumes by 1.7% on average. Its competing phases and elements may have used any of our builds. Put on one zero, their energies agreed within 0.13 meV per atom in nine of ten, but about one magnetic run in fifty ended in another state."}}, "run_times": {"relaxation_and_ground_state": ["The learned potential PET-MAD, first guess at the structure, which DFT may not use (12 atoms): 15 s on 4 vCPUs (AMD EPYC).", "Our DFT code, r²SCAN+rVV10 single point, 2 runs (12 atoms): 14 s (3×3×3 k-mesh) and 22 s (24 k-points, spin-polarised) on 4 vCPUs (Intel Xeon).", "Our DFT code, r²SCAN+rVV10 relaxation, 2 runs (12 atoms): 9 s (90 k-points, 2 steps) and 11 s (24 k-points, 6 steps) on 16 vCPUs (Intel Xeon).", "Our DFT code, r²SCAN+rVV10 single point with band energies (12 atoms, 24 k-points, bands at 48 k-points): 10 s on 16 vCPUs (Intel Xeon).", "Our DFT code, r²SCAN+rVV10 single point with band energies (12 atoms, 24 k-points, bands at 4 k-points): 14 s on 4 vCPUs (Intel Xeon).", "Our DFT code, r²SCAN+rVV10+SOC single point with band energies, 2 runs (12 atoms, 3×3×3 k-mesh): 19 s (bands at 9 k-points) and 20 s (with a search for the band edges over many further k-points) on 16 vCPUs (Intel Xeon).", "Together these used 23 vCPU-minutes."]}}